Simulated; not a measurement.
{"formula": "HoV6Sn6", "space_group": "P6/mmm", "property": "Mössbauer parameters", "of": {"nucleus": "119Sn"}, "method": {"name": "r²SCAN", "program": "our DFT code", "known_error": "In our tests its isomer shifts missed 27 measured ones by 0.12 mm/s on average, and its splittings were typically a quarter off, and too large for tin(II)."}, "notes": ["The parameters are for atoms at rest. Velocities are for the γ ray of 23.87 keV. The splitting has the sign of eQVzz, for the excited level's tabulated quadrupole moment Q of −132 mb (Stone, IAEA, INDC(NDS)-0833, 2021). A site's number counts its element's sites in the structure's order.", "The isomer shift is against CaSnO₃ or SnO₂, from the density at the nucleus by a straight line that is fitted to the measured shifts of 27 sites. How well it ranks similar crystals hasn't been tested. Any hyperfine field from the 4f moments of Ho is left out.", "Spin–orbit coupling is left out, which can move the gradients at and beside Sn. In our tests it moved some heavy elements' by next to nothing, and Bi's in Bi₂Se₃ by over half.", "The remaining notes are on the crystal's structure and ground state.", "Ho is calculated as trivalent, with its 4f electrons held in the core, so their moment and levels are left out. Its PAW file is pslibrary's, regenerated with an added f projector that was set by agreement with VASP.", "r²SCAN puts grey tin, the reference for Sn, about 0.1 eV per atom too far below white tin, the metal (against the real difference in Mehl et al., arXiv:2010.07168). So a metal's formation energy can be about 0.1 eV too high for each Sn atom, as our fit to measured intermetallics also finds, with a wide scatter. That changes its energy above the hull only where elemental Sn is a competing phase.", "The ground state's values with spin–orbit coupling are our DFT code's without it, plus the changes that VASP finds in r²SCAN, since our DFT code can't add it with our PAW files that hold 4f electrons in the core."], "values": {"sites": {"Sn1": {"isomer_shift_mm_per_s": 1.7, "quadrupole_splitting_mm_per_s": 1.56, "Vzz_1e21_V_per_m2": -18.9, "asymmetry": 0, "Vzz_axis": "along c"}, "Sn2": {"isomer_shift_mm_per_s": 1.91, "quadrupole_splitting_mm_per_s": 2.15, "Vzz_1e21_V_per_m2": -25.9, "asymmetry": 0, "Vzz_axis": "along c"}, "Sn3": {"isomer_shift_mm_per_s": 1.75, "quadrupole_splitting_mm_per_s": -1.07, "Vzz_1e21_V_per_m2": 12.9, "asymmetry": 0, "Vzz_axis": "along c (along its bonds to Ho and Sn)"}}, "mean_isomer_shift_mm_per_s": 1.79}, "structure": {"cell": {"a": 5.469, "c": 9.212}, "sites": [["Ho", "1a", 0, 0, 0], ["V", "6i", 0.5, 0, 0.2484], ["Sn", "2c", "1/3", "2/3", 0], ["Sn", "2d", "1/3", "2/3", 0.5], ["Sn", "2e", 0, 0, 0.3286]], "relaxed_in": "r²SCAN", "starting_structure": "a calculated one from the Open Quantum Materials Database"}, "ground_state": {"method": "r²SCAN", "program": "our DFT code", "energy_above_hull_meV_per_atom": 2, "magnetic_order_without_4f_moments": "none"}, "notes_on_the_results": {"notes": ["By Löwdin's projections, Sn1's valence shell holds 1.33 s and 3.09 p electrons, of which the p orbital along the axis of Vzz holds 1.16 electrons, and the two across it 0.96 each on average; Sn2's valence shell holds 1.43 s and 2.84 p electrons, of which the p orbital along the axis of Vzz holds 1.15 electrons, and the two across it 0.84 each on average; Sn3's valence shell holds 1.41 s and 3.03 p electrons, of which the p orbital along the axis of Vzz holds 0.92 electrons, and the two across it 1.06 each on average. These counts move charge from anions to cations, so they compare only between sites with like neighbours, and to about 0.03 electron. In our tests such counts followed large changes of a gradient, but not always those of about 10%. In a few test crystals an s electron was worth about +3.6 mm/s of shift, and a p electron −0.4."]}, "run_times": {"this_property": ["Our DFT code, r²SCAN single point with electric field gradients (13 atoms, 1,008 k-points): 12 s on 16 vCPUs (AMD EPYC).", "Our DFT code, r²SCAN single point with electric field gradients (13 atoms, 486 k-points): 19 s on 4 vCPUs (AMD EPYC).", "Our DFT code, r²SCAN single point (13 atoms, 486 k-points): 26 s on 4 vCPUs (AMD EPYC).", "Together these used 6.2 vCPU-minutes."]}}